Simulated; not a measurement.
{"formula": "KClO3", "space_group": "P2_1/m", "property": "relaxed structure and ground state", "method": {"name": "HSEsol", "program": "dft", "in_general": "The crystal is relaxed with density functional theory in a plane-wave PAW code, using HSEsol, a hybrid of PBEsol with a quarter of exact exchange at short range, with spin. DFT starts from a learned potential's guess (PET-MAD or PET-OMat) where that lies near the starting structure, and from the starting structure too where the guess goes far. A few collinear magnetic orders are tried wherever a moment survives, and the relaxation keeps the starting symmetry unless such an order lowers it. All this is at 0 K, for perfectly ordered crystals, without zero-point energy, spin–orbit coupling, a Hubbard U or long-range dispersion forces. Here r²SCAN relaxes each crystal first and searches its magnetic orders. HSEsol then relaxes it again on a coarser k-mesh, and its energy is corrected to the usual mesh by the change that r²SCAN shows between the two. In HSE06, where we tested it, that leaves an error of about 2 meV per atom in an insulator, and up to 20 in a metal. Where both functionals give a crystal no moments and a gap of over 0.15 eV, and r²SCAN shows that the coarser mesh displaces its structure, that is corrected in the same way.", "caveats": ["HSEsol keeps HSE06's screening length, which HSE06's authors chose partly by its agreement with 13 solids' measured band gaps, and this crystal may have been among them."]}, "structure": {"cell": {"a": 4.61, "b": 5.576, "c": 7.009, "beta": 108.86}, "sites": [["K", "2e", 0.1442, 0.25, 0.2927], ["Cl", "2e", 0.4483, 0.25, 0.8236], ["O", "2e", 0.7852, 0.25, 0.886], ["O", "4f", 0.3436, 0.0381, 0.6941]], "relaxed_in": "HSEsol", "starting_structure": "a measured one from the Crystallography Open Database", "before_relaxation": {"space_group": "P2_1/m", "cell": {"a": 4.63, "b": 5.568, "c": 6.968, "beta": 108.37}, "sites": [["K", "2e", 0.1469, 0.25, 0.2914], ["Cl", "2e", 0.4465, 0.25, 0.8255], ["O", "2e", 0.7844, 0.25, 0.8835], ["O", "4f", 0.3399, 0.0361, 0.6943]]}}, "values": {"volume_Å3_per_atom": 17.05, "density_g_per_cm3": 2.39, "formation_energy_eV_per_atom": -0.776, "band_gap_eV": 7.29, "least_direct_gap_eV": 7.3, "magnetic_order": "none"}, "measured": ["Measured at an unlisted temperature: a = 4.630 Å, b = 5.568 Å, c = 6.968 Å and β = 108.37° (Acta Crystallographica B 37, 913, 1981; COD 2106873). The relaxed volume is the same. In the measured cell, the relaxed fractional coordinates put every atom within 0.03 Å of its measured place."], "notes_on_the_results": {"notes": ["Relaxed KClO₃: space group P2_1/m, 10 atoms in the primitive cell, 17.05 Å³ per atom, 2.39 g/cm³", "Neighbours: K has 9 O at 2.79 to 3.12 Å. Cl has 3 O at 1.47 Å. O1 has 1 Cl at 1.47 Å and 3 K (1 at 2.80 and 2 at 3.12 Å). O2 has 1 Cl at 1.47 Å and 3 K (1 at 2.79, 1 at 2.83 and 1 at 2.91 Å).", "Formation energy: −0.776 eV per atom, from bcc K (space group Im-3m), Cl₂ molecules and O₂ molecules.", "Magnetism: no moments.", "r²SCAN had relaxed the crystal to 17.04 Å³ per atom.", "Band gap (HSEsol): 7.29 eV, indirect, from a point near k = (0.5, 0.19, −0.5) to a point near k = (0.5, 0.33, −0.49). At their nearest, the two edges' k-points lie 0.16 Å⁻¹ apart. The least direct gap is 7.30 eV, at a point near k = (0.5, 0.3, −0.48). On this structure r²SCAN's gap is 6.12 eV, and its least direct gap is 6.13 eV. Here k is in the reciprocal axes of the conventional cell."]}, "run_times": {"this_calculation": ["r²SCAN single point, 4 runs (10 atoms): from 3 s (24 k-points) to 7 s (216 k-points) on 4 vCPUs (AMD EPYC), summing to 24 s.", "r²SCAN relaxation (10 atoms, 48 k-points, 7 steps): 11 s on 4 vCPUs (AMD EPYC).", "HSEsol relaxation (10 atoms, 24 k-points, 6 steps): 85 s on 16 vCPUs (AMD EPYC).", "r²SCAN single point with band energies (10 atoms, 48 k-points, bands at 129 k-points): 4 s on 16 vCPUs (AMD EPYC).", "r²SCAN single point with band energies, 2 runs (10 atoms, 48 k-points): 5 s (bands at 51 k-points) and 5 s (bands at 45 k-points) on 4 vCPUs (AMD EPYC).", "HSEsol single point with band energies (10 atoms, 36 k-points, bands at 4 k-points): 17 s on 16 vCPUs (AMD EPYC).", "Together these used 31 vCPU-minutes."]}}